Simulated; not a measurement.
{"formula": "Ca3YMn3O3(BO3)4", "space_group": "Pm", "property": "refractive index and optical absorption", "method": {"name": "r²SCAN+U by independent particles, moved to HSE06's gap, without excitons, local fields, phonons or spin–orbit coupling", "program": "dft", "known_error": "We have no test on magnets, and in our tests on 54 other crystals with direct gaps over 1.2 eV, it missed the refractive index measured below the gap by 3% on average."}, "notes": ["In a magnet one shift for all transitions is crude, and those within an ion's own shell, which colour many such crystals, are missing.", "The onsets share the error of HSE06's gap. In our tests on 44 magnetic insulators of 3d metals, HSE06 missed the measured gap, mostly an edge of absorption, by 0.7 eV on average, and was usually too wide.", "Coordinates of k are in the reciprocal axes of the conventional cell.", "The remaining notes are on the crystal's structure and ground state.", "In our tests on oxides, the gap in r²SCAN with a U missed measured ones by 0.5 eV on average, and was about as often too wide as too narrow.", "r²SCAN+U can choose the wrong magnetic order, or give one to a crystal that really has none."], "structure": {"cell": {"a": 10.54, "b": 5.96, "c": 10.521, "beta": 119.67}, "sites": [["Ca", "1a", 0, 0, 0], ["Ca", "1a", 0.0443, 0, 0.491], ["Ca", "1a", 0.1991, 0, 0.8439], ["Ca", "1a", 0.5494, 0, 0.0338], ["Ca", "1b", 0.1246, 0.5, 0.2845], ["Ca", "1b", 0.714, 0.5, 0.9148], ["Y", "1b", 0.5293, 0.5, 0.5076], ["Y", "1b", 0.7557, 0.5, 0.3288], ["Mn", "2c", 0.3628, 0.2522, 0.6711], ["Mn", "2c", 0.369, 0.2518, 0.1753], ["Mn", "2c", 0.8663, 0.251, 0.6775], ["B", "1a", 0.3235, 0, 0.3955], ["B", "1a", 0.6294, 0, 0.7167], ["B", "1a", 0.6516, 0, 0.4026], ["B", "1b", 0.0862, 0.5, 0.9456], ["B", "1b", 0.0972, 0.5, 0.6266], ["B", "1b", 0.4102, 0.5, 0.9512], ["B", "2c", 0.8606, 0.2557, 0.1791], ["O", "1a", 0.2507, 0, 0.0873], ["O", "1a", 0.2625, 0, 0.4834], ["O", "1a", 0.3882, 0, 0.7872], ["O", "1a", 0.553, 0, 0.2571], ["O", "1a", 0.7772, 0, 0.7717], ["O", "1a", 0.9597, 0, 0.6552], ["O", "1b", 0.1856, 0.5, 0.0935], ["O", "1b", 0.3354, 0.5, 0.5468], ["O", "1b", 0.4611, 0.5, 0.8532], ["O", "1b", 0.4983, 0.5, 0.2721], ["O", "1b", 0.7654, 0.5, 0.6981], ["O", "1b", 0.9475, 0.5, 0.5742], ["O", "2c", 0.0374, 0.2984, 0.8717], ["O", "2c", 0.1702, 0.2984, 0.6536], ["O", "2c", 0.3541, 0.2054, 0.3525], ["O", "2c", 0.3837, 0.2978, -0.001], ["O", "2c", 0.5571, 0.2052, 0.6894], ["O", "2c", 0.7007, 0.2065, 0.4738], ["O", "2c", 0.712, 0.2758, 0.1166], ["O", "2c", 0.9274, 0.2653, 0.0974], ["O", "2c", 0.939, 0.2729, 0.3288]], "relaxed_in": "r²SCAN+U (U = 1.7 eV on Mn)", "starting_structure": "a calculated one from the Materials Project"}, "values": {"refractive_index_at_long_wavelengths": 1.86, "electronic_permittivity": 3.45, "refractive_index_at_589_nm": 1.9, "refractive_index_at_589_nm_by_polarisation": {"nearly perpendicular to the bc plane": 1.88, "at 5° from c": 1.88, "along b": 1.93}, "birefringence_at_long_wavelengths": 0.048, "birefringence_at_589_nm": 0.055, "abbe_number": 26, "onset_of_direct_absorption_at_1_per_μm_eV": 3.37, "onset_above_band_gap_eV": 0.22, "onset_of_direct_absorption_at_10_per_μm_eV": 4.94, "direct_absorption_at_589_nm_per_μm": 0, "efficiency_of_an_ideal_solar_cell_0.5_μm_thick_by_direct_absorption_percent": 1.8}, "ground_state": {"method": "r²SCAN+U", "program": "dft", "energy_above_hull_meV_per_atom": 17, "magnetic_order": "ferromagnetic"}, "notes_on_the_results": {"notes": ["Every transition is moved up by 1.56 eV, which makes the least direct gap 3.30 eV, as in HSE06. The band gap in HSE06 is 3.15 eV, and without phonons nothing is absorbed between the two.", "The transition across r²SCAN+U's least direct gap, at the zone-boundary point k = (0.5, 0, −0.5), is forbidden or nearly so: its Kane energy 2|p|²/m is under 0.01 eV. The first transition at that point whose mean Kane energy is 1 eV or more lies 2.14 eV higher.", "Some polarisation reaches 1 per μm at 3.31 eV, and at 3.42 eV all of them do, a spread of 0.11 eV. The first polarisation lies along b and the last at 9° from a, 90° apart.", "Up to 10 eV, the mean ε₂, smoothed by 0.1 eV, has peaks of 0.72 at 4.0 eV, 2.0 at 5.2 eV and 2.7 at 8.5 eV.", "Sunlight (AM1.5G) offers 1.2 mA/cm² above the band gap of 3.15 eV, of which a film 500 nm thick on a mirror, with no reflection at its front, absorbs 0.7 by direct transitions. With only the radiative loss of a perfect absorber with that gap, a film's efficiency would be 1.8%."]}, "run_times": {"this_property": ["HSE06 single point with band energies (52 atoms, 12 k-points, bands at 5 k-points, spin-polarised): 2.5 min on 32 vCPUs (AMD EPYC).", "r²SCAN+U single point with independent-particle optics (52 atoms, 80 k-points, 20-point k-mesh for the optics, 404 bands, k·p interpolation between the k-points, spin-polarised): 3.6 min on 16 vCPUs (AMD EPYC).", "r²SCAN+U single point with independent-particle optics (52 atoms, 80 k-points, 1 k-point for the optics, 139 empty bands, spin-polarised): 4.0 min on 16 vCPUs (AMD EPYC).", "Together these used 3.3 vCPU-hours."]}}